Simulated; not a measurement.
{"formula": "Y4In", "space_group": "I4/m", "property": "magnetic ground state among collinear orders", "method": {"name": "r²SCAN", "program": "dft", "known_error": "On metals with no moment on V to Ni or in an f shell in our tests, it told rightly whether a magnet has a net moment or is an antiferromagnet in 4 of 7, gave moments to 7 of 18 that have no magnetic order, and made weak magnets' moments several times too large. Its competing phases and elements may have used any of our builds. Put on one zero, their energies agreed within 0.13 meV per atom in nine of ten, but about one magnetic run in fifty ended in another state."}, "notes": ["The moments are spins alone, and a site's is that within a sphere whose radius is about 0.4 of its atom's shortest bond.", "The polarisation is averaged over about 0.1 eV.", "r²SCAN can give a metal moments that are too large, or that the real one lacks, and can choose the wrong order."], "caution": "Some of these results are doubtful; see the notes after them.", "structure": {"cell": {"a": 7.859, "c": 4.88}, "sites": [["Y", "8h", 0.1999, 0.3901, 0], ["In", "2a", 0, 0, 0]], "relaxed_in": "r²SCAN", "starting_structure": "a calculated one from the Alexandria database"}, "values": {"magnetic_order": "ferromagnetic", "kind_of_order_is_decided_in_this_method": true, "net_moment_μB_per_formula_unit": 1.86, "magnetisation_T": 0.14, "site_moments_μB": {"Y": 0.27, "In": -0.06}, "spin_polarisation_at_fermi_level_percent": 18, "list_of_orders": [{"order": "parallel spins", "energy_meV_per_magnetic_atom": 0}, {"order": "spins opposed in half of the Y–Y pairs at 3.38 Å and none at 3.59 Å", "energy_meV_per_magnetic_atom": 12.2}, {"order": "spins opposed in none of the Y–Y pairs at 3.38 Å and all at 3.59 Å (0.3 μB on only half of the Y)", "energy_meV_per_magnetic_atom": 22}, {"order": "no moments", "energy_meV_per_magnetic_atom": 25}]}, "ground_state": {"method": "r²SCAN", "program": "dft", "energy_above_hull_meV_per_atom": 95}, "notes_on_the_results": {"notes": ["By their coarse meshes of k-points, the list's energies can be several meV off.", "Another structure of this formula, one from Alexandria in space group C2/m, lies 23 meV per atom below the crystal.", "This is the lowest state found from eight collinear starts. The list's distances and energies, per Y, are from rougher runs with fewer k-points, on the structure relaxed from parallel spins. With the two compared states relaxed and with the full k-points, the best other state of short period (spins opposed in none of the pairs at 3.38 Å and all at 3.59 Å) lies 13.2 meV per Y higher. An order that turns over less often, as with two layers up and two down, or unevenly, as with one spin in four, lies closer to parallel spins, at +10.5 meV per Y with the full k-points, but isn't counted as the best other state.", "The best other state, which lay at +22 meV per Y in the rougher runs, has relaxed into a structure that differs from the ground state's by a strain of up to 5.1% and shifts of up to 0.19 Å. A start with parallel spins that is relaxed from there reaches no clearly lower form."]}}